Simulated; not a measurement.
{"formula": "CaTi2O5", "space_group": "Pbam", "property": "point defect", "of": {"defect": "interstitial H"}, "method": {"name": "DD-RSH-CAM supercell at one k-point, with the atoms held where r²SCAN left them after a search in PBEsol, and corrected for its size", "program": "Our DFT code for the hybrid's energies, with VASP 6.6.1 for the search and the defect's orbitals, our DFT code for the band gap and the permittivities, and pydefect 0.10.1 for the correction", "known_error": "This sort of defect wasn't checked systematically, but donors' levels deeper than 0.1 eV were 0.4 eV from measured ones on average, and anion vacancies' 0.2 eV. Those checks against measurement, and any on this hybrid's levels in the notes, took its energies from VASP, and weren't repeated with our DFT code's, which are used here."}, "notes": ["Charges from +1 to −1 were calculated, in a supercell of 64 atoms whose images lie 9.6 Å apart. There, at one mean-value k-point, away from Γ, VASP relaxed eleven defect structures with PBEsol, and then, with r²SCAN, the best at each charge that the defect held. A relaxation stops, often at its first step in the second functional, once it is predicted to gain under 4 meV more in the first or 8 meV in the second, and that gain is counted. One that runs out of steps may have up to 50 meV left. The size correction (after Kumagai and Oba) uses a static permittivity of 15 to 44 by axis.", "Only its likeliest places were calculated, so a lower one may have been missed. Only the nearest neighbours are listed, so longer bonds may be left out.", "The remaining notes are on the crystal's structure and ground state.", "In a wide-gap oxide of Ti, V, Nb, Ta, Mo or W, the gap in r²SCAN is typically 0 to 15% below the measured edge of absorption, by our tests."], "caution": "Some of these results are doubtful; see the notes after them.", "structure": {"cell": {"a": 7.559, "b": 8.531, "c": 5.854}, "sites": [["Ca", "4g", 0.1362, 0.3353, 0], ["Ti", "4e", 0, 0, 0.2407], ["Ti", "4h", 0.1152, 0.6424, 0.5], ["O", "4f", 0, 0.5, 0.2871], ["O", "4g", 0.1566, 0.0564, 0], ["O", "4h", 0.1585, 0.0742, 0.5], ["O", "8i", 0.1046, 0.7946, 0.2606]], "relaxed_in": "r²SCAN", "starting_structure": "a guess, made by putting other elements into another crystal's structure, and relaxing or resizing it with learned potentials"}, "values": {"host_band_gap_eV": 5.52, "stable_charges": [1, 0, -1], "transition_levels": [{"charges": "+1/0", "above_valence_band_eV": 4.69, "below_conduction_band_eV": 0.83}, {"charges": "0/-1", "above_valence_band_eV": 4.8, "below_conduction_band_eV": 0.72}]}, "ground_state": {"method": "r²SCAN", "program": "our DFT code", "energy_above_hull_meV_per_atom": 0, "magnetic_order": "none"}, "notes_on_the_results": {"notes": ["VASP then ran DD-RSH-CAM on four of the defect's structures and on the perfect cell, with the atoms held. Those are the states that were stable in r²SCAN or might become so, and the hybrid hasn't tested any other charge. The valence-band top is the perfect cell's highest level, moved by r²SCAN's step from its k-point to the true top, and the gap of 5.5 eV is DD-RSH-CAM's by our DFT code. DD-RSH-CAM's share of exact exchange falls from 100% at short range to 21% at long range, which is the inverse of the crystal's electronic permittivity, and is half way between at 0.3 Å. Where a band edge is made of d levels whose shell isn't full, DD-RSH-CAM's gap can be far too wide: by 1 to 3 eV in the monoxides from MnO to NiO (Liu et al., 2020, J. Phys.: Condens. Matter 32, 015502). In our tests it is 0.7 eV too wide in TiO₂, whose shell is empty, and in LiCoO₂, whose cobalt has no moment, it is 6.5 eV where HSE06 gives 4.2. Our DFT code then ran each of VASP's DD-RSH-CAM supercells again, with its own PAW files, starting from VASP's spins, and sought no other spin. The hybrid's energies and forces, the potentials for its size corrections and the perfect cell's levels are all our DFT code's. VASP's runs give only the shapes and heights of the defect's orbitals, which decide whether a state counts, and the atoms' shares of the spin.", "As the Fermi level rises through the gap, the defect's charge goes from +1 to 0, then −1. (+1/0) lies 4.69 eV above the valence-band top and 0.83 eV below the conduction-band bottom. (0/−1) lies 4.80 eV above the valence-band top and 0.72 eV below the conduction-band bottom.", "Counting from the valence-band top, the study from r²SCAN's energies, in HSE06's gap of 4.3 eV, has (+1/0) at 3.69 eV; (0/−1) at 3.79 eV. That puts (+1/0) 0.60 eV and (0/−1) 0.50 eV below HSE06's conduction-band bottom. That study's energy at a charge of 0 isn't plain r²SCAN's, whose self-interaction tends to spread a carrier. The trapped electron's energy is taken from its orbital, as calculated in the same structure without that carrier.", "At a charge of +1, it has 1 O at 1.00 Å. At a charge of 0, with one unpaired electron and 60% of the atoms' spin on one Ti, it has 1 O at 1.00 Å. At a charge of −1, it has 2 Ti at 1.90 to 2.02 Å and 1 O at 2.24 Å.", "At a charge of 0, DD-RSH-CAM leaves a force of 1.0 eV/Å, net of any in the perfect cell, on an atom, so that state might gain up to some tenths of an eV by relaxing. With self-interaction taken out, the study in r²SCAN traps an electron 0.60 eV from the conduction-band bottom, at a charge of 0. Methods can differ by half an eV or more on such a carrier, even on one structure.", "The charge 0 is stable by only 0.05 eV, which is within this method's error, so it may not be stable at all. In the study in r²SCAN, the last electron at a charge of −1 is bound hardly more deeply, if at all, than one that traps itself in the perfect crystal, which gains 0.43 eV with its self-interaction avoided. So it may belong or pass to the host, and that charge may not be stable."]}, "run_times": {"this_property": ["Our DFT code, r²SCAN DFPT permittivity and Born charges with their ground state (32 atoms, 24 k-points, further k-points of its own for the field's response): 24 s on 16 vCPUs (AMD EPYC).", "Our DFT code, RPA@r²SCAN dielectric matrix at one q-point with its ground state (32 atoms, 2 k-points, 1,575 empty bands, 150 eV screening cutoff): 50 s on 16 vCPUs (AMD EPYC).", "Our DFT code, DD-RSH-CAM single point (32 atoms, 16 k-points): 2.2 min on 16 vCPUs (AMD EPYC).", "Our DFT code, DD-RSH-CAM's screened stand-in single point with band energies (32 atoms, 16 k-points, bands at 4 k-points): 3.5 min on 16 vCPUs (AMD EPYC).", "Our DFT code, r²SCAN single point (32 atoms, 24 k-points): 18 s on 4 vCPUs (AMD EPYC).", "Our DFT code, HSE06 single point with band energies (32 atoms, 16 k-points, bands at 4 k-points): 3.1 min on 16 vCPUs (AMD EPYC).", "Our DFT code, r²SCAN single point with band energies (32 atoms, 54 k-points, bands at 4 k-points): 24 s on 4 vCPUs (AMD EPYC).", "Our DFT code, r²SCAN DFPT Γ-point phonons, permittivity and Born charges with their ground state (32 atoms, 24 k-points, further k-points of its own for the field's response): 92 s on 16 vCPUs (AMD EPYC).", "pydefect, finite-size charge corrections, 23 runs: 2 to 4 s each on 4 vCPUs, summing to 56 s.", "Our DFT code, DD-RSH-CAM single point of a supercell, 5 runs (1 k-point): from 1.8 min (64 atoms) to 20 min (65 atoms, spin-polarised) on 4 vCPUs (Intel Xeon), summing to 34 min.", "Its runs, timed or not, include those on the perfect crystal, and the semilocal search for the defect's structures."]}}